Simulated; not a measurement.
{"formula": "CoSc2RhTe2", "space_group": "Pm", "property": "relaxed structure and formation energy", "method": {"name": "r²SCAN", "program": "our DFT code", "known_error": "On compounds other than oxides and halides in our tests, it missed measured formation enthalpies by 0.06 eV per atom and volumes by 1.6% on average. Its competing phases and elements may have used any of our builds. Put on one zero, their energies agreed within 0.13 meV per atom in nine of ten, but about one magnetic run in fifty ended in another state."}, "notes": ["A learned potential took the relaxation's first steps, and DFT finished it. No distortion of lower symmetry was looked for, except any that an order of spins or orbitals brings, so the crystal may be unstable against one.", "The values with spin–orbit coupling rest on a further run, with no atom moved. All the others leave it out. In our tests on six compounds, our DFT code and VASP differed by 0.01 eV per atom on average in the coupling's effect on the formation energy.", "The hull is built from a list of measured and predicted phases of these elements, in the same method. Most of those were relaxed by a learned potential and then loosely by DFT, which in a few left the potential's cell as it was.", "In our tests the cohesive energies of 22 transition metals missed by 0.4 eV per atom on average, and a compound carries its elements' errors in proportion.", "A label such as Co1 counts that element's sites, in the structure's order.", "Our list of phases has no other structure of this formula, so none was compared.", "r²SCAN puts the magnetic metals Cr, Fe and Co too low in energy beside many of their compounds, so this crystal's energy above the hull may be too high."], "caution": "Some of these results are doubtful; see the notes after them.", "values": {"formation_energy_eV_per_atom": -0.976, "energy_above_hull_meV_per_atom": 107, "cohesive_energy_eV_per_atom": 4.77, "band_gap_eV": 0.82, "gap_is_direct": false, "least_direct_gap_eV": 0.91, "density_g_per_cm3": 7.22, "volume_Å3_per_atom": 19.43, "magnetic_order": "none", "formation_energy_with_spin_orbit_eV_per_atom": -0.966, "band_gap_with_spin_orbit_eV": 0.77, "least_direct_gap_with_spin_orbit_eV": 0.86, "dimensions_of_bonding": 3, "is_polar": true, "nearest_neighbours_Å": {"Co–Sc": 2.59, "Co–Te": 2.6, "Sc–Rh": 2.66, "Rh–Te": 2.69}, "neighbours": {"Co1, Co2, Co3 and Co4": "4 Te at 2.60 to 2.64 Å and 4 Sc at 2.59 to 2.67 Å [CoTe₄ tetrahedron]", "Sc1": "4 Co (1 at 2.63, 2 at 2.65 and 1 at 2.67 Å) and 6 Te (1 at 3.00 and 5 at 3.02 Å)", "Sc2, Sc3 and Sc8": "1 Co at 2.59 to 2.64 Å, 3 Rh at 2.66 to 2.75 Å and 6 Te at 3.03 to 3.21 Å", "Sc4, Sc5 and Sc6": "2 Co at 2.63 to 2.66 Å, 2 Rh at 2.67 to 2.75 Å and 6 Te at 2.97 to 3.22 Å", "Sc7": "3 Co at 2.65 Å, 1 Rh at 2.67 Å and 6 Te at 3.01 to 3.12 Å", "Rh1, Rh2, Rh3 and Rh4": "4 Sc at 2.66 to 2.75 Å and 4 Te at 2.69 to 2.72 Å [RhTe₄ tetrahedron, angles 106 to 113°]", "Te1": "1 Co at 2.62 Å, 3 Rh (2 at 2.70 and 1 at 2.71 Å) and 6 Sc at 3.03 to 3.18 Å", "Te2, Te3 and Te8": "2 Co at 2.60 to 2.62 Å, 2 Rh at 2.71 to 2.72 Å and 6 Sc at 2.97 to 3.22 Å", "Te4, Te5 and Te6": "3 Co at 2.60 to 2.64 Å, 1 Rh at 2.71 to 2.72 Å and 6 Sc at 3.00 to 3.12 Å", "Te7": "4 Rh (3 at 2.69 and 1 at 2.71 Å) and 6 Sc at 3.10 to 3.14 Å"}, "lowest_mixture_of_other_formulas": [{"formula": "Sc3Te4", "space_group": "Pbam", "share_of_atoms": 0.389, "formation_energy_eV_per_atom": -1.451, "structure_is_by_analogy": true}, {"formula": "ScRhTe", "space_group": "F-43m", "share_of_atoms": 0.333, "formation_energy_eV_per_atom": -1.199, "structure_is_from": "the Materials Project"}, {"formula": "Co", "share_of_atoms": 0.167}, {"formula": "ScRh", "space_group": "Pm-3m", "share_of_atoms": 0.111, "formation_energy_eV_per_atom": -1.075, "structure_is_from": "the Materials Project"}], "energy_above_that_mixture_meV_per_atom": 107}, "structure": {"cell": {"a": 7.545, "b": 4.344, "c": 14.44, "beta": 99.85}, "sites": [["Co", "1a", 0, 0, 0], ["Co", "1a", 0.2456, 0, 0.7496], ["Co", "1a", 0.4984, 0, 0.5032], ["Co", "1b", -0.0007, 0.5, 0.5043], ["Sc", "1a", 0.1848, 0, 0.5648], ["Sc", "1a", 0.4386, 0, 0.3209], ["Sc", "1a", 0.6911, 0, 0.0628], ["Sc", "1a", 0.9392, 0, 0.813], ["Sc", "1b", 0.1843, 0.5, 0.0623], ["Sc", "1b", 0.4306, 0.5, 0.811], ["Sc", "1b", 0.6854, 0.5, 0.5632], ["Sc", "1b", 0.9398, 0.5, 0.3207], ["Rh", "1a", 0.7529, 0, 0.2562], ["Rh", "1b", 0.2496, 0.5, 0.2556], ["Rh", "1b", 0.4991, 0.5, 0.9991], ["Rh", "1b", 0.7489, 0.5, 0.7506], ["Te", "1a", 0.0611, 0, 0.1839], ["Te", "1a", 0.3008, 0, 0.9336], ["Te", "1a", 0.5496, 0, 0.6859], ["Te", "1a", 0.8141, 0, 0.447], ["Te", "1b", 0.068, 0.5, 0.687], ["Te", "1b", 0.3129, 0.5, 0.4464], ["Te", "1b", 0.5622, 0.5, 0.1898], ["Te", "1b", 0.8223, 0.5, 0.9409]], "relaxed_in": "r²SCAN", "before_relaxation": {"source": "a calculated one from the Open Quantum Materials Database", "space_group": "Pm", "cell": {"a": 7.588, "b": 4.369, "c": 14.52, "beta": 99.83}, "sites": [["Co", "1a", 0, 0, 0], ["Co", "1a", 0.2468, 0, 0.7496], ["Co", "1a", 0.4993, 0, 0.5031], ["Co", "1b", 0.0003, 0.5, 0.5042], ["Sc", "1a", 0.186, 0, 0.5647], ["Sc", "1a", 0.4388, 0, 0.3207], ["Sc", "1a", 0.6913, 0, 0.0628], ["Sc", "1a", 0.9403, 0, 0.8132], ["Sc", "1b", 0.1839, 0.5, 0.0622], ["Sc", "1b", 0.4312, 0.5, 0.8109], ["Sc", "1b", 0.6864, 0.5, 0.563], ["Sc", "1b", 0.94, 0.5, 0.3206], ["Rh", "1a", 0.7528, 0, 0.2559], ["Rh", "1b", 0.2495, 0.5, 0.2553], ["Rh", "1b", 0.4992, 0.5, 0.9991], ["Rh", "1b", 0.7499, 0.5, 0.7506], ["Te", "1a", 0.0611, 0, 0.1839], ["Te", "1a", 0.3013, 0, 0.9337], ["Te", "1a", 0.5507, 0, 0.6858], ["Te", "1a", 0.8149, 0, 0.4468], ["Te", "1b", 0.0689, 0.5, 0.687], ["Te", "1b", 0.3137, 0.5, 0.4463], ["Te", "1b", 0.5621, 0.5, 0.1897], ["Te", "1b", 0.8222, 0.5, 0.9408]]}}, "notes_on_the_results": {"notes": ["Through its 4 Te, each Co shares faces with 4 Sc, and corners with 3 to 8 Co (Co–Te–Co 110 to 112°), 12 Sc and 4 to 9 Rh. Through its 6 Te, each Sc shares faces with 1 to 4 Co and 0 to 3 Rh, edges with 12 Sc, and corners with 2 to 8 Co, 6 Sc (Sc–Te–Sc 177 to 180°) and 4 to 10 Rh. Through its 4 Te, each Rh shares faces with 4 Sc, and corners with 4 to 9 Co, 12 Sc and 3 to 8 Rh (Rh–Te–Rh 106 to 111°).", "The formation energy is relative to ferromagnetic fcc Co (lower in r²SCAN than its usual form), hcp Sc (ferromagnetic in r²SCAN, unlike the real metal; the moments lower that metal by about 40 meV per Sc atom), fcc Rh and trigonal Te.", "No moments survive from a start with parallel spins.", "The band gap is indirect, from Γ to the zone-boundary point k = (0.5, 0.5, −0.5). The least direct gap lies at Γ. Here k is in the reciprocal axes of the conventional cell.", "Without spin–orbit coupling, a narrow gap in r²SCAN of a compound of Sb, Te, Hg or Tl can be too wide as well as too narrow."]}, "run_times": {"relaxation_and_ground_state": ["The learned potential PET-OMat, first guess at the structure, which DFT may not use (24 atoms): 12 s on 4 vCPUs (AMD EPYC).", "Our DFT code, r²SCAN single point, 3 runs (24 atoms): from 15 s (24 k-points, spin-polarised) to 72 s (80 k-points) on 16 vCPUs, summing to 1.7 min.", "Our DFT code, r²SCAN single point (24 atoms, 30 k-points): 56 s on 4 vCPUs (Intel Xeon).", "Our DFT code, r²SCAN relaxation (24 atoms, 40 k-points, 5 steps): 18 s on 16 vCPUs (AMD EPYC).", "Our DFT code, r²SCAN single point with band energies, 2 runs (24 atoms, 60 k-points): 52 s (bands at 30 k-points) and 2.3 min (bands at 91 k-points) on 16 vCPUs (Intel Xeon).", "Our DFT code, r²SCAN+SOC single point with band energies (24 atoms, 30 k-points, bands at 12 k-points): 39 s on 16 vCPUs (AMD EPYC).", "Together these used 98 vCPU-minutes."]}}